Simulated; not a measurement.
{"formula": "LiTlAgBr3", "space_group": "P2_1/m", "property": "refractive index and optical absorption", "method": {"name": "r²SCAN+rVV10 by independent particles, moved to HSE06's gap, without excitons, local fields, phonons or spin–orbit coupling", "program": "dft", "known_error": "In our tests on 54 crystals with direct gaps over 1.2 eV, it missed the refractive index measured below the gap by 3% on average, while Abbe numbers were about a quarter too high, and absorption near the edge was often only half the measured."}, "notes": ["If p, d or f levels of Tl form a band edge, spin–orbit coupling mixes them, which can brighten a weak or forbidden transition, though not one that parity forbids, and can shrink the spread between polarisations.", "The onsets share the error of HSE06's gap. In our tests on 80 compounds of Cu or Ag, HSE06 missed the measured gap by 0.35 eV on average, and was usually too narrow.", "In our tests on five halides of Tl or Pb, HSE06's gap with the coupling was 0.4 to 1.0 eV narrower than the measured one.", "Coordinates of k are in the reciprocal axes of the conventional cell.", "The remaining notes are on the crystal's structure and ground state.", "r²SCAN+rVV10 puts Cu's and Ag's filled d levels too high, so such a compound's gap is typically 1 to 2 eV too narrow, and can close."], "caution": "Some of these results are doubtful; see the notes after them.", "structure": {"cell": {"a": 8.419, "b": 4.088, "c": 9.835, "beta": 105.68}, "sites": [["Li", "2e", 0.1553, 0.25, 0.1123], ["Tl", "2e", 0.7114, 0.25, 0.2364], ["Ag", "2e", 0.5792, 0.25, 0.6001], ["Br", "2e", 0.036, 0.25, 0.8435], ["Br", "2e", 0.2425, 0.25, 0.4708], ["Br", "2e", 0.6154, 0.25, 0.8771]], "relaxed_in": "r²SCAN+rVV10", "starting_structure": "a calculated one from the Alexandria database"}, "values": {"refractive_index_at_long_wavelengths": 2.06, "electronic_permittivity": 4.26, "refractive_index_at_589_nm": 2.14, "refractive_index_at_589_nm_by_polarisation": {"along b": 2.12, "at 46° from c": 2.13, "at 30° from a": 2.18}, "birefringence_at_long_wavelengths": 0.046, "birefringence_at_589_nm": 0.053, "abbe_number": 18, "onset_of_direct_absorption_at_1_per_μm_eV": 3.42, "onset_above_band_gap_eV": 0.26, "onset_of_direct_absorption_at_10_per_μm_eV": 4.41, "direct_absorption_at_589_nm_per_μm": 0, "efficiency_of_an_ideal_solar_cell_0.5_μm_thick_by_direct_absorption_percent": 1.6}, "ground_state": {"method": "r²SCAN+rVV10", "program": "dft", "energy_above_hull_meV_per_atom": 42, "magnetic_order": "none"}, "notes_on_the_results": {"notes": ["Every transition is moved up by 0.65 eV, which makes the least direct gap 3.29 eV, as in HSE06. The band gap in HSE06 is 3.15 eV, and without phonons nothing is absorbed between the two.", "The transition across r²SCAN+rVV10's least direct gap, at the zone-boundary point k = (0, 0, 0.5), is forbidden or nearly so: its Kane energy 2|p|²/m is under 0.01 eV. The first transition at that point whose mean Kane energy is 1 eV or more lies 1.04 eV higher.", "Some polarisation reaches 1 per μm at 3.38 eV, and at 3.54 eV all of them do, a spread of 0.16 eV. The first polarisation lies at 6° from c and the last perpendicular to the bc plane, 81° apart.", "Up to 10 eV, the mean ε₂, smoothed by 0.1 eV, has peaks of 6.5 at 6.2 eV and 4.9 at 9.6 eV.", "Sunlight (AM1.5G) offers 1.2 mA/cm² above the band gap of 3.15 eV, of which a film 500 nm thick on a mirror, with no reflection at its front, absorbs 0.6 by direct transitions. With only the radiative loss of a perfect absorber with that gap, a film's efficiency would be 1.6%.", "Spin–orbit coupling, which is left out, narrows the least direct gap by 0.07 eV, and may move the onsets by as much."]}, "run_times": {"this_property": ["HSE06 single point with band energies (12 atoms, 30 k-points, bands at 5 k-points): 30 s on 16 vCPUs (Intel Xeon).", "r²SCAN+rVV10 single point with independent-particle optics (12 atoms, 48 k-points, 115 bands, k·p interpolation between the k-points): 58 s on 4 vCPUs (Intel Xeon).", "r²SCAN+rVV10 single point with independent-particle optics (12 atoms, 48 k-points, 1 k-point for the optics, 26 empty bands): 24 s on 4 vCPUs (Intel Xeon).", "Together these used 13 vCPU-minutes."]}}